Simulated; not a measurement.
{"material": "rutile TiO₂ with 2 Sn for Ti in 8 formula units, with its cations in a quasi-random order, stress-free", "wanted": "its energy against competing phases", "series": ["rutile TiO₂ with 2 M for Ti in 8 formula units, with its cations in a quasi-random order, stress-free: M changes", "rutile TiO₂ with n times 1 Sn for Ti, with its cations in a quasi-random order, stress-free: the share changes"], "method": "Plane-wave PAW DFT in VASP 6.6.1 (a patched build, r10), at 0 K and without spin, in a neutral periodic cell, Ti₆Sn₂O₁₆. It has a cutoff of 600 eV, mostly the GW potentials, a correction for Pulay stress, and 16 k-points, moved a quarter of a step off Γ. Its cations' order is the one in that cell whose pair correlations are nearest to a random alloy's. The learned potential PET-MAD searched for distortions from 34 shaken starts, and PBEsol relaxed its lowest 2 minima and went on from the lowest. As the cell repeats, its added Sn atoms form endless rows of sites under 4.7 Å apart. Each functional relaxed the atoms and the lattice itself, and went on downhill wherever a vibration at Γ was unstable, alone or with a strain, whose stiffness was taken from the learned potential. So only distortions with this cell's period were tried. Each other phase has its own search and relaxations, in a cell and on a k-mesh of its own. The α-PbO₂-type and brookite cells had no test of their vibrations in DFT. HSE06's energies are for the r²SCAN+rVV10 structures, as PBEsol's on a fine k-mesh plus the hybrid's change from it on a coarse one.", "definitions": "A formula unit is that of the undoped host, TiO₂, with its share of any added or missing atoms. Energies have no zero-point or thermal part, and no surfaces. A cell's framework is the bonds of the cations on Ti's sites, up to 1.3 times each one's mean length. The cell counts as its phase while it keeps most of the ideal framework's bonds, gains few others, and keeps roughly its shape, so it may be tilted, distorted, or rebuilt around a dopant. Coordinations are Hoppe's effective ones. Other compounds of these elements, which weren't tried, may lie lower.", "known_errors": ["Against measurements, where the first method is judged by marks that were set beforehand.", "The enthalpy from undoped rutile to anatase, brookite and α-PbO₂-type TiO₂, in r²SCAN+rVV10, PBEsol, the LDA and HSE06: 3 changes are off by 169%, 287%, 240% and 305% of their mean size (mark 50%); the sign is right in 0, 0, 0 and 0 of 3 (mark 100%). That misses.", "No energy of splitting has a check against measurements.", "Every method here puts undoped anatase, brookite and α-PbO₂-type TiO₂ below rutile, though all three are measured to lie above it.", "In four cases, finer k-meshes moved these energies by up to 1.5 meV per formula unit (6% of that difference), and HSE06's by up to 4 meV (1% of that one).", "A doped cell is one arrangement, and not an average over them. So the arrangement, and the cell's shape, can decide the sign of a change, and of a trend with the share.", "The learned potential slightly favours polar forms. Of the first 135 cells that were searched again from another seed, two ended lower, by 1 and 4 meV per formula unit. "], "a_formula_unit_could_split_into": {"rutile TiO₂": 0.75, "rutile SnO₂": 0.25}, "the anatase phase's energy over the rutile one's, in meV per formula unit": {"r²SCAN+rVV10": 53.0, "PBEsol": -16.0, "LDA": 15.7, "HSE06": -39.0, "methods_agree_on_the_sign": "no"}, "the α-PbO₂-type phase's energy over the rutile one's, in meV per formula unit": {"r²SCAN+rVV10": -38.6, "PBEsol": -35.5, "LDA": -42.0, "HSE06": -18.8, "methods_agree_on_the_sign": "yes"}, "the brookite phase's energy over the rutile one's, in meV per formula unit": {"r²SCAN+rVV10": 26.4, "PBEsol": -1.4, "LDA": 11.6, "HSE06": -0.5, "methods_agree_on_the_sign": "too close to tell"}, "its energy over the compounds into which it could split, in meV per formula unit": {"r²SCAN+rVV10": 70.1, "PBEsol": 72.9, "LDA": 78.6, "HSE06": 69.7, "methods_agree_on_the_sign": "yes"}, "changes": {"from": "rutile TiO₂, stress-free", "the anatase phase's energy over the rutile one's, in meV per formula unit": {"r²SCAN+rVV10": 57.3, "PBEsol": 46.8, "LDA": 50.3, "HSE06": 52.3, "methods_agree_on_the_sign": "yes"}, "the α-PbO₂-type phase's energy over the rutile one's, in meV per formula unit": {"r²SCAN+rVV10": -12.0, "PBEsol": -13.1, "LDA": -13.5, "HSE06": -12.6, "methods_agree_on_the_sign": "yes"}, "the brookite phase's energy over the rutile one's, in meV per formula unit": {"r²SCAN+rVV10": 42.1, "PBEsol": 39.9, "LDA": 43.0, "HSE06": 40.3, "methods_agree_on_the_sign": "yes"}}, "each_phase_in_r²SCAN+rVV10": {"rutile": {"space_group": "P1", "a_b_c_A": [4.63, 4.632, 3.017], "volume_per_formula_unit_A3": 32.34, "mean_bond_A_and_coordination": {"Ti": [1.958, 5.9], "Sn": [2.045, 6.0]}, "framework's_bonds": {"ideal": 48, "lost": 0, "new": 0}, "largest_shift_from_an_ideal_site_A": 0.12, "HSE06_gap_eV": 3.52}, "anatase": {"space_group": "C2/m", "a_b_c_A": [3.806, 3.825, 9.826], "volume_per_formula_unit_A3": 35.76, "mean_bond_A_and_coordination": {"Ti": [1.952, 5.9], "Sn": [2.039, 6.0]}, "framework's_bonds": {"ideal": 48, "lost": 0, "new": 0}, "largest_shift_from_an_ideal_site_A": 0.13, "HSE06_gap_eV": 3.83}, "α-PbO₂-type": {"space_group": "Pc", "a_b_c_A": [4.594, 5.582, 4.958], "volume_per_formula_unit_A3": 31.78, "mean_bond_A_and_coordination": {"Ti": [1.939, 5.4], "Sn": [2.046, 5.9]}, "framework's_bonds": {"ideal": 48, "lost": 0, "new": 0}, "largest_shift_from_an_ideal_site_A": 0.11, "HSE06_gap_eV": 4.31}, "brookite": {"space_group": "Pc", "a_b_c_A": [9.303, 5.512, 5.221], "volume_per_formula_unit_A3": 33.46, "mean_bond_A_and_coordination": {"Sn": [2.044, 6.0], "Ti": [1.946, 5.7]}, "framework's_bonds": {"ideal": 48, "lost": 0, "new": 0}, "largest_shift_from_an_ideal_site_A": 0.1, "HSE06_gap_eV": 4.24}, "rutile TiO₂": {"space_group": "P4_2/mnm", "a_b_c_A": [4.584, 4.584, 2.951], "volume_per_formula_unit_A3": 31.0, "mean_bond_A_and_coordination": {"Ti": [1.954, 6.0]}, "framework's_bonds": {"ideal": 48, "lost": 0, "new": 0}, "largest_shift_from_an_ideal_site_A": 0.0, "HSE06_gap_eV": 3.4}, "rutile SnO₂": {"space_group": "P4_2/mnm", "a_b_c_A": [4.747, 4.747, 3.201], "volume_per_formula_unit_A3": 36.07, "mean_bond_A_and_coordination": {"Sn": [2.061, 6.0]}, "framework's_bonds": {"ideal": 48, "lost": 0, "new": 0}, "largest_shift_from_an_ideal_site_A": 0.01, "HSE06_gap_eV": 2.91}}, "run_times": ["a search with the learned potential PET-MAD, 6 runs (24 atoms): 48 to 104 s each on 16 vCPUs (AMD EPYC, Intel Xeon).", "PBEsol relaxation in VASP, 15 runs (24 atoms): 96 to 585 s each on 16 vCPUs (AMD EPYC, Intel Xeon).", "PBEsol forces on displaced atoms in VASP, 23 runs (24 atoms): 512 to 1,516 s each on 16 vCPUs (AMD EPYC, Intel Xeon).", "r²SCAN+rVV10 relaxation in VASP, 8 runs (24 atoms): 285 to 1,492 s each on 16 vCPUs (AMD EPYC, Intel Xeon).", "PBEsol permittivity and Born charges by perturbation theory in VASP, 5 runs (24 atoms): 1,109 to 1,533 s each on 16 vCPUs (AMD EPYC).", "r²SCAN+rVV10 forces on displaced atoms in VASP, 15 runs (24 atoms): 644 to 1,316 s each on 16 vCPUs (AMD EPYC, Intel Xeon).", "r²SCAN+rVV10 relaxation under constant forces in VASP, 7 runs (24 atoms): 1,211 to 1,851 s each on 16 vCPUs (AMD EPYC).", "r²SCAN+rVV10 levels on a fine mesh in VASP (24 atoms): 550 s on 16 vCPUs (AMD EPYC).", "PBEsol relaxation under constant forces in VASP, 4 runs (24 atoms): 245 to 1,280 s each on 16 vCPUs (AMD EPYC).", "PBEsol levels on a fine mesh in VASP, 7 runs (24 atoms): 153 to 405 s each on 16 vCPUs (AMD EPYC, Intel Xeon).", "LDA relaxation in VASP, 6 runs (24 atoms): 78 to 877 s each on 16 vCPUs (AMD EPYC).", "LDA forces on displaced atoms in VASP, 7 runs (24 atoms): 269 to 1,307 s each on 16 vCPUs (AMD EPYC, Intel Xeon).", "LDA permittivity and Born charges by perturbation theory in VASP (24 atoms): 1,128 s on 16 vCPUs (Intel Xeon).", "LDA relaxation under constant forces in VASP, 2 runs (24 atoms): 560 to 901 s each on 16 vCPUs (AMD EPYC).", "LDA levels on a fine mesh in VASP (24 atoms): 183 s on 16 vCPUs (Intel Xeon).", "HSE06 single point in VASP, 6 runs (24 atoms): 588 to 780 s each on 32 vCPUs (AMD EPYC, Intel Xeon).", "dielectric-dependent hybrid single point in VASP (24 atoms): 491 s on 32 vCPUs (AMD EPYC)."]}